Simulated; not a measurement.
{"formula": "Mg4Rh5Ga", "space_group": "P4/mmm", "property": "relaxed structure and formation energy", "method": {"name": "r²SCAN", "program": "dft", "known_error": "On alloys and other crystals with few anions or none in our tests, it missed measured formation enthalpies by 0.05 eV per atom and volumes by 1.5% on average. Its competing phases and elements may have used any of our builds. Put on one zero, their energies agreed within 0.13 meV per atom in nine of ten, but about one magnetic run in fifty ended in another state."}, "notes": ["A learned potential took the relaxation's first steps, and DFT finished it. No distortion of lower symmetry was looked for, except any that an order of spins or orbitals brings, so the crystal may be unstable against one.", "The hull is built from a list of measured and predicted phases of these elements, in the same method. Most of those were relaxed by a learned potential and then loosely by DFT, which in a few left the potential's cell as it was.", "In our tests the cohesive energies of 22 transition metals missed by 0.4 eV per atom on average, and a compound carries its elements' errors in proportion.", "The states at the Fermi level are averaged over about 0.1 eV.", "A label such as Mg1 counts that element's sites, in the structure's order.", "The formation energy is relative to hcp Mg, fcc Rh and α-Ga.", "Our list of phases has no other structure of this formula, so none was compared."], "values": {"formation_energy_eV_per_atom": -0.561, "energy_above_hull_meV_per_atom": 18, "cohesive_energy_eV_per_atom": 4.25, "band_gap_eV": 0.0, "states_at_fermi_level_per_eV_per_atom": 0.4, "unenhanced_sommerfeld_coefficient_mJ_per_K2_per_mol_of_atoms": 0.94, "density_g_per_cm3": 7.83, "volume_Å3_per_atom": 14.46, "magnetic_order": "none", "dimensions_of_bonding": 3, "is_polar": false, "nearest_neighbours_Å": {"Rh–Ga": 2.59, "Mg–Rh": 2.66}, "neighbours": {"Mg1": "8 Rh at 2.67 Å and 6 Mg (4 at 3.06, 1 at 3.11 and 1 at 3.12 Å)", "Mg2": "8 Rh (4 at 2.66 and 4 at 2.71 Å), 1 Ga at 3.04 Å and 5 Mg (4 at 3.06 and 1 at 3.11 Å)", "Rh1": "8 Mg at 2.67 Å and 6 Rh (4 at 3.06 and 2 at 3.12 Å)", "Rh2": "8 Mg (4 at 2.66 and 4 at 2.67 Å) and 6 Rh (4 at 3.06, 1 at 3.12 and 1 at 3.17 Å)", "Rh3": "4 Ga at 2.59 Å, 4 Mg at 2.71 Å and 5 Rh (1 at 2.84 and 4 at 3.06 Å)", "Ga": "8 Rh at 2.59 Å and 2 Mg at 3.04 Å"}, "shortest_distances_of_other_pairs_Å": {"Ga–Ga": 3.06}, "lowest_mixture_of_other_formulas": [{"formula": "Mg5Rh6Ga", "space_group": "Immm", "share_of_atoms": 0.8, "formation_energy_eV_per_atom": -0.562, "structure_is_from": "Alexandria"}, {"formula": "Mg2Rh3Ga", "space_group": "P-3m1", "share_of_atoms": 0.2, "formation_energy_eV_per_atom": -0.651, "structure_is_by_analogy": true}], "energy_above_that_mixture_meV_per_atom": 18}, "structure": {"cell": {"a": 3.063, "c": 15.418}, "sites": [["Mg", "2g", 0, 0, 0.1011], ["Mg", "2g", 0, 0, 0.3026], ["Rh", "1c", 0.5, 0.5, 0], ["Rh", "2h", 0.5, 0.5, 0.2022], ["Rh", "2h", 0.5, 0.5, 0.408], ["Ga", "1b", 0, 0, 0.5]], "relaxed_in": "r²SCAN", "before_relaxation": {"source": "a calculated one from the Alexandria database", "space_group": "P4/mmm", "cell": {"a": 3.096, "c": 15.524}, "sites": [["Mg", "2g", 0, 0, 0.101], ["Mg", "2g", 0, 0, 0.3017], ["Rh", "1c", 0.5, 0.5, 0], ["Rh", "2h", 0.5, 0.5, 0.202], ["Rh", "2h", 0.5, 0.5, 0.4075], ["Ga", "1b", 0, 0, 0.5]]}}, "notes_on_the_results": {"notes": ["No lower state came from starting with parallel spins."]}, "run_times": {"relaxation_and_ground_state": ["The learned potential PET-MAD, first guess at the structure, which DFT may not use (10 atoms): 13 s on 4 vCPUs (AMD EPYC).", "r²SCAN single point, 5 runs (10 atoms): from 12 s (256 k-points, light settings) to 24 s (676 k-points) on 4 vCPUs (AMD EPYC), summing to 89 s.", "r²SCAN relaxation, 2 runs (10 atoms): 10 s (288 k-points, 6 steps) and 15 s (676 k-points, 5 steps) on 16 vCPUs (AMD EPYC).", "r²SCAN single point with band energies (10 atoms, 324 k-points, bands at 162 k-points): 9 s on 16 vCPUs (AMD EPYC).", "Together these used 16 vCPU-minutes."]}}